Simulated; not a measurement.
{"formula": "Ca4MgSi2N6", "space_group": "Fddd", "property": "band gap under pressure", "method": {"name": "r²SCAN, from cells of slightly less and more volume with the shape and atoms relaxed, at 0 K", "program": "dft", "known_error": "In our tests of r²SCAN on nine mostly stiff crystals without moments, the gap's dE/d ln V was on average 1.0 eV from the measured one and its dE/dP 7 meV per GPa, though a soft crystal's error per GPa can be many times that."}, "notes": ["The remaining notes are on the crystal's structure and ground state.", "The gap in r²SCAN is typically 20 to 30% too narrow, by our tests."], "caution": "Some of these results are doubtful; see the notes after them.", "values": {"gap_slope_with_pressure_meV_per_GPa": null, "gap_slope_with_log_volume_eV": null, "least_direct_gap_slope_with_log_volume_eV": null, "hydrostatic_bulk_modulus_GPa": 106}, "structure": {"origin_choice": 2, "cell": {"a": 7.559, "b": 9.624, "c": 19.273}, "sites": [["Ca", "16g", 0.125, 0.125, 0.2876], ["Ca", "16g", 0.125, 0.125, 0.4729], ["Mg", "8a", 0.125, 0.125, 0.125], ["Si", "16e", 0.4682, 0.125, 0.125], ["N", "16f", 0.125, 0.4852, 0.125], ["N", "32h", 0.0884, 0.371, 0.4481]], "relaxed_in": "r²SCAN", "starting_structure": "a guess, made by putting other elements into another crystal's structure, and relaxing or resizing it with learned potentials"}, "ground_state": {"method": "r²SCAN", "program": "dft", "energy_above_hull_meV_per_atom": 0, "band_gap_eV": 3.05, "magnetic_order": "none"}, "notes_on_the_results": {"notes": ["With 2% less and more volume (steps of 0.02 in ln V), and the shape and atoms relaxed, the pressure changes by +2.22 and −2.04 GPa, which is a bulk modulus of 106 GPa. Each 1% of volume changes a by 0.28%, b by 0.37% and c by 0.34%.", "The r²SCAN gap changes by +90 meV when squeezed and by −118 meV when stretched. Those make no single slope. The squeezed side alone gives a dE/d ln V of −4.50 eV and the stretched side −5.88, and neither counts as a result.", "The least direct gap changes by +92 meV when squeezed and by −115 meV when stretched. Those make no single slope. The squeezed side alone gives a dE/d ln V of −4.59 eV and the stretched side −5.76, and neither counts as a result."]}, "run_times": {"this_property": ["r²SCAN relaxation in a fixed cell, 6 runs (26 atoms, 100 k-points): from 11 s (1 step) to 26 s (5 steps) on 16 vCPUs (AMD EPYC), summing to 1.9 min.", "r²SCAN single point with band energies, 3 runs (26 atoms, 32 k-points): from 10 s to 13 s (both of those: bands at 42 k-points) on 16 vCPUs (AMD EPYC), summing to 34 s.", "Together these used 39 vCPU-minutes."]}}